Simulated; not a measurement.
{"formula": "K3SmHo2Te6", "space_group": "C2/m", "property": "refractive index and optical absorption", "method": {"name": "r²SCAN+rVV10 by independent particles, moved to HSE06's gap, without excitons, local fields, phonons or spin–orbit coupling", "program": "our DFT code", "known_error": "We have no test with 4f electrons held in the core, and in our tests on 54 other crystals with direct gaps over 1.2 eV, it missed the refractive index measured below the gap by 3% on average."}, "notes": ["If p, d or f levels of Te form a band edge, spin–orbit coupling mixes them, which can brighten a weak or forbidden transition, though not one that parity forbids, and can shrink the spread between polarisations. The 4f electrons of Sm and Ho are held in the core, so every transition from or to them is missing, and the real crystal can absorb light below these onsets.", "The onsets share the error of HSE06's gap. In our tests on six semiconductors with 4f electrons in the core, HSE06's gap was narrower than the measured one, mostly an edge of absorption, by 0.35 eV on average and by up to 0.6.", "Coordinates of k are in the reciprocal axes of the conventional cell.", "The remaining notes are on the crystal's structure and ground state.", "Sm and Ho are calculated as trivalent, with their 4f electrons held in the core, so those moments and levels are left out. Their PAW files are pslibrary's, regenerated with an added f projector that was set by agreement with VASP.", "Sm's empty 4f level may really lie below the conduction band, and narrow the gap.", "The gap in r²SCAN+rVV10 is typically 20 to 30% too narrow, by our tests.", "With spin–orbit coupling a gap in r²SCAN+rVV10 is usually too narrow, so it needn't be nearer the real one than the gap without.", "The ground state's values with spin–orbit coupling are our DFT code's without it, plus the changes that VASP finds in r²SCAN, since our DFT code can't add it with our PAW files that hold 4f electrons in the core."], "caution": "Some of these results are doubtful; see the notes after them.", "structure": {"cell": {"a": 7.737, "b": 13.4, "c": 8.502, "beta": 107.67}, "sites": [["K", "2a", 0, 0, 0], ["K", "4g", 0, 0.3353, 0], ["Sm", "2d", 0, 0.5, 0.5], ["Ho", "4h", 0, 0.167, 0.5], ["Te", "4i", 0.2314, 0, 0.7116], ["Te", "8j", 0.2404, 0.3305, 0.7124]], "relaxed_in": "r²SCAN+rVV10", "starting_structure": "a calculated one from the Alexandria database"}, "values": {"refractive_index_at_long_wavelengths": 2.5, "electronic_permittivity": 6.24, "refractive_index_at_589_nm": 2.79, "refractive_index_at_589_nm_by_polarisation": {"perpendicular to the ab plane": 2.58, "along b": 2.89, "along a": 2.89}, "birefringence_at_long_wavelengths": 0.176, "birefringence_at_589_nm": 0.316, "abbe_number": null, "onset_of_direct_absorption_at_1_per_μm_eV": 2.86, "onset_above_band_gap_eV": 0.96, "onset_of_direct_absorption_at_10_per_μm_eV": 2.94, "direct_absorption_at_589_nm_per_μm": 0, "efficiency_of_an_ideal_solar_cell_0.5_μm_thick_by_direct_absorption_percent": 4.0}, "ground_state": {"method": "r²SCAN+rVV10", "program": "our DFT code", "energy_above_hull_meV_per_atom": 1, "magnetic_order_without_4f_moments": "none"}, "notes_on_the_results": {"notes": ["Every transition is moved up by 0.41 eV, which makes the least direct gap 2.58 eV, as in HSE06. The band gap in HSE06 is 1.90 eV, and without phonons nothing is absorbed between the two.", "The transition across r²SCAN+rVV10's least direct gap, at a point near k = (0, 0.84, 0), is forbidden or nearly so: its Kane energy 2|p|²/m is under 0.01 eV. The first transition at that point whose mean Kane energy is 1 eV or more lies 0.48 eV higher.", "Some polarisation reaches 1 per μm at 2.85 eV, and at 2.95 eV all of them do, a spread of 0.09 eV. The first polarisation lies along a and the last perpendicular to the ab plane, 89° apart.", "Up to 10 eV, the mean ε₂, smoothed by 0.1 eV, has peaks of 12 at 3.2 eV, 9.4 at 5.4 eV and 8.6 at 6.4 eV.", "The mean index rises by 0.3615 from 656 to 486 nm, for an Abbe number of 5.0, which doesn't count, since the crystal absorbs at or near those wavelengths.", "Sunlight (AM1.5G) offers 17.0 mA/cm² above the band gap of 1.90 eV, of which a film 500 nm thick on a mirror, with no reflection at its front, absorbs 2.8 by direct transitions. With only the radiative loss of a perfect absorber with that gap, a film's efficiency would be 4.0%. With so indirect a gap a real film also absorbs with a phonon's help, as silicon does, and could be far more efficient.", "Spin–orbit coupling, which is left out, narrows the least direct gap by an estimated 0.13 eV, and may move the onsets by as much.", "The remaining notes are on the crystal's structure and ground state.", "The ground state's band edges weren't searched for again with spin–orbit coupling, so its gap with that may be too wide."]}, "run_times": {"this_property": ["Our DFT code, HSE06 single point with band energies (12 atoms, 3×3×3 k-mesh, bands at 8 k-points): 7.5 min on 16 vCPUs (Intel Xeon).", "Our DFT code, r²SCAN+rVV10 single point with independent-particle optics (12 atoms, 45 k-points, 165 bands, k·p interpolation between the k-points): 2.6 min on 4 vCPUs (Intel Xeon).", "Our DFT code, r²SCAN+rVV10 single point with independent-particle optics (12 atoms, 45 k-points, 1 k-point for the optics, 40 empty bands): 49 s on 4 vCPUs (Intel Xeon).", "Together these used 2.2 vCPU-hours."]}}